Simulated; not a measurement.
{"formula": "PdAlPaO6", "space_group": "P312", "property": "relaxed structure and formation energy", "method": {"name": "r²SCAN", "program": "dft", "known_error": "On compounds of Pa to Cm in our tests, with or without rVV10, it missed over 50 measured formation enthalpies by 0.07 to 0.08 eV per atom and 147 volumes by 2.2% on average. Its competing phases and elements may have used any of our builds. Put on one zero, their energies agreed within 0.13 meV per atom in nine of ten, but about one magnetic run in fifty ended in another state."}, "notes": ["A learned potential took the relaxation's first steps, and DFT finished it. No distortion of lower symmetry was looked for, except any that an order of spins or orbitals brings, so the crystal may be unstable against one.", "The values with spin–orbit coupling rest on a further run, with no atom moved. All the others leave it out. With Pa to Cm we haven't tested the coupling's effect on the formation energy against measurement, and it can differ much between functionals and between programs.", "The hull is built from a list of measured and predicted phases of these elements, in the same method. Most of those were relaxed by a learned potential and then loosely by DFT, which in a few left the potential's cell as it was.", "In our tests the cohesive energies of 22 transition metals missed by 0.4 eV per atom on average, and a compound carries its elements' errors in proportion.", "In our tests the cohesive energies of Th to Cm missed by up to 1 eV per atom.", "Through its 6 O, Pd shares edges with 3 Al, and corners with 6 Pa. Through its 6 O, Al shares edges with 3 Pd, and corners with 6 Pa. Through its 6 O, Pa shares corners with 6 Pd and 6 Al.", "The formation energy is relative to fcc Pd (ferromagnetic in r²SCAN, unlike the real metal; the moments lower that metal by about 10 meV per Pd atom), fcc Al, tetragonal Pa and O₂ molecules.", "Our list of phases has no other structure of this formula, so none was compared.", "Few compounds of Pa have been made, so a missing competing phase is likelier than usual.", "Protactinium has no stable isotope, so this crystal is radioactive.", "Where empty 5f levels set the gap, that in r²SCAN can be far narrower than a hybrid functional's, and we haven't tested it against measurement."], "values": {"formation_energy_eV_per_atom": -2.564, "energy_above_hull_meV_per_atom": 1, "cohesive_energy_eV_per_atom": 6.02, "band_gap_eV": 2.0, "gap_is_direct": false, "least_direct_gap_eV": 2.03, "density_g_per_cm3": 7.4, "volume_Å3_per_atom": 11.48, "magnetic_order": "none", "formation_energy_with_spin_orbit_eV_per_atom": -2.58, "band_gap_with_spin_orbit_eV": 2.0, "least_direct_gap_with_spin_orbit_eV": 2.02, "dimensions_of_bonding": 3, "is_polar": false, "nearest_neighbours_Å": {"Al–O": 1.9, "Pd–O": 1.99, "Pa–O": 2.2}, "neighbours": {"Pd": "6 O at 1.99 Å [PdO₆ octahedron, angles 82 to 94°]", "Al": "6 O at 1.90 Å [AlO₆ octahedron]", "Pa": "6 O at 2.20 Å [PaO₆ octahedron]", "O": "1 Al at 1.90 Å, 1 Pd at 1.99 Å and 1 Pa at 2.20 Å"}, "shortest_distances_of_other_pairs_Å": {"Pd–Al": 2.89, "Pd–Pa": 3.74, "Al–Pa": 3.74}, "lowest_mixture_of_other_formulas": [{"formula": "Pa2O5", "space_group": "R-3m", "share_of_atoms": 0.389, "formation_energy_eV_per_atom": -3.848, "structure_is_from": "our own calculations"}, {"formula": "PdO2", "space_group": "Pnnm", "share_of_atoms": 0.333, "formation_energy_eV_per_atom": -0.449, "structure_is_by_analogy": true}, {"formula": "Al2O3", "space_group": "R-3c", "share_of_atoms": 0.278, "formation_energy_eV_per_atom": -3.308, "structure_is_from": "the Materials Project"}], "energy_above_that_mixture_meV_per_atom": 1}, "structure": {"cell": {"a": 5.01, "c": 4.754}, "sites": [["Pd", "1a", 0, 0, 0], ["Al", "1c", "1/3", "2/3", 0], ["Pa", "1f", "2/3", "1/3", 0.5], ["O", "6l", 0.0252, 0.3465, 0.2246]], "relaxed_in": "r²SCAN", "before_relaxation": {"source": "a calculated one from the Alexandria database", "space_group": "P312", "cell": {"a": 5.07, "c": 4.777}, "sites": [["Pd", "1a", 0, 0, 0], ["Al", "1c", "1/3", "2/3", 0], ["Pa", "1f", "2/3", "1/3", 0.5], ["O", "6l", 0.0245, 0.3485, 0.226]]}}, "notes_on_the_results": {"notes": ["No moments survive from a start with parallel spins.", "The band gap is indirect, from a point near k = (0.33, 0.33, 0.36) to a point near k = (0.66, −0.33, 0.36). The least direct gap lies at a point near k = (0.33, 0.33, 0.32). Here k is in the reciprocal axes of the conventional cell."]}, "run_times": {"relaxation_and_ground_state": ["The learned potential PET-MAD, first guess at the structure, which DFT may not use (9 atoms): 11 s on 4 vCPUs (AMD EPYC).", "r²SCAN single point, 3 runs (9 atoms): from 8 s (4×4×4 k-mesh) to 14 s (8×8×8 k-mesh) on 4 vCPUs, summing to 32 s.", "r²SCAN relaxation (9 atoms, 96 k-points, 5 steps): 10 s on 4 vCPUs (Intel Xeon).", "r²SCAN single point with band energies, 3 runs (9 atoms, 96 k-points): from 10 s (bands at 83 k-points) to 12 s (bands at 26 k-points) on 4 vCPUs (Intel Xeon), summing to 33 s.", "r²SCAN+SOC single point with band energies (9 atoms, 4×4×4 k-mesh, bands at 13 k-points): 20 s on 4 vCPUs (Intel Xeon).", "Together these used 7.1 vCPU-minutes."]}}